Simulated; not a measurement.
{"film": "amorphous In–Ga oxide (In:Ga = 1:1)", "defect": "one H in an oxygen vacancy", "method": "Plane-wave PAW DFT in VASP 6.6.1, with the potentials In_d, Ga_d_GW, Zn, O and H, at 450 eV, in a periodic amorphous cell of about 72 metal atoms, made self-consistent at the one k-point (¼, ¼, ¼). Each run begins with a rough one in PBEsol, which in a charged cell gives a BRMIX warning, as it starts from neutral atoms. Every run is a single point at a structure that r²SCAN relaxed in our DFT code, in a cell that a learned potential had quenched. A defect's structure is a minimum from a search about one site. It needn't be the lowest there, nor its charge the stable one. The cell has one defect for about 100 O, and a uniform background cancels any charge. Its O are matched to the perfect film's by the least movement, which also names any vacant site, and a distance from the defect is from the nearest of that site and its H. r²SCAN and LAK are meta-GGAs, and HSE06 is a screened hybrid. A quadrupole coupling, as NMR sees it, is C_Q = eQV_zz/h, where V_zz is the largest principal value in size of the electric field gradient at the nucleus, with the atoms at rest and no spin. η is that tensor's asymmetry, from 0 to 1, and near 1 the sign of C_Q means little. Q is 2.85783 for ²H, −25.58 for ¹⁷O, 772 for ¹¹⁵In, 107 for ⁷¹Ga and 122 for ⁶⁷Zn, in mb (Pyykkö, Mol. Phys. 116, 1328, 2018), the last good to 8%. The cores are frozen, so their polarisation is left out. The atoms described are any H, any hydroxyl's O, the nearest metal to any H on metal and, where electrons are trapped, the nearby metal or pair of metals whose spheres gain most s electrons in r²SCAN. Beside an H, those must also match the metals that hold the electrons in our DFT code. If that leaves no O or no metal, the most changed one is added, which is that within 4 Å whose 1s level the defect moves most, up or down. In, Ga and Zn count as bonded to O within 2.65, 2.35 and 2.5 Å, and to H within 2.45, 2.2 and 2.25, and H to O within 1.3.", "film's_making": "The film is modelled by 8 cubic, periodic and stoichiometric cells of 180 atoms, with no surface and no hydrogen of their own. A learned potential cooled each from a melt, at 10 K/ps from 1,900 to 700 K, at no pressure. r²SCAN relaxed the cells to zero pressure, though a cube keeps a shear stress of about 1 GPa, and aged them: it put a vacancy (neutral, and +2) or a proton at each O, or a hydride beside each metal atom, relaxed, undid that and relaxed again, and kept any form that was over 0.04 eV lower with no O–O or metal–metal bond. A wider search can still find lower ones. A sputtered or ALD film isn't made so, and its structure may differ.", "known_errors": "Against PySCF's r²SCAN with all electrons in 11 small molecules, the gradients at In, Ga and Zn were on average 10 to 12% too small with the usual potentials, and 2 to 4% with semicore ones, which free the next s and p shells. With either they were about 4% too small at O, and 3% too large at H. In four cells of amorphous InGaZnO₄, semicore potentials raised In's by 10%, Ga's by 9% and Zn's by 4%. No value here is corrected for that. In five defects' cells with the usual potentials, a cutoff of 600 eV or four k-points moved an element's in r²SCAN by under 1% on average. No larger cell was tried, and no second code has repeated a film.", "lab_check": "Against seven measured couplings of Zn, Ga and O in crystalline oxides and hydroxides, r²SCAN's median miss was 20%, which misses our bar of 15%, LAK's 20% and HSE06's 18%. r²SCAN's were 20 to 26% too small at three Ga, 43% at the one Zn, and up to 17% too large at three O. With semicore potentials, which we tried afterwards, its median miss was 18%. We found none at In or H, or in a film.", "series": "Quadrupole couplings: single H atoms in oxygen vacancies in amorphous In–Ga oxide (In:Ga = 1:1)", "cell": {"name": "cell 2, site 133", "atoms_with_no_defect": "In36 Ga36 O108", "side_Å": 13.21, "film's_density_g/cm³": 6.02}, "charge": "−1", "hydrogen_is": "H on metal", "metals_about_the_vacant_site_in_the_perfect_film": "InGa2", "atoms_within_4_Å_of_the_defect_or_described_below,_by_their_numbers_in_this_cell,_xyz_in_Å": "the vacant site: 0.42 0.64 0.82; H 179: 0.00 0.00 0.00; Ga 50: 0.10 -1.32 0.95; Ga 61: 0.98 1.36 -0.88; In 10: -0.68 2.41 1.53; O 136: -0.70 2.26 -0.82; O 85: 1.91 -1.70 0.84; O 93: 2.56 0.30 -0.84; O 100: -0.15 -2.71 -0.31; O 144: -2.39 -0.53 -1.46; O 120: -0.71 -1.43 2.56; O 134: -2.64 1.11 0.65; Ga 37: -2.25 1.30 -1.37; O 156: 0.89 0.93 -2.72; In 12: 2.27 1.92 2.99; O 141: 1.82 3.12 -0.71; Ga 55: 3.40 -0.61 0.72; In 24: 1.83 -0.94 -2.77; O 99: -1.15 1.06 3.99; O 168: 3.62 0.36 2.38; O 147: 0.62 3.36 3.24; Ga 56: 1.69 -3.29 -0.30; In 26: -3.62 -0.83 0.34; O 164: -0.21 4.37 0.60; O 131: -0.09 -1.49 -3.63; O 172: -2.75 -2.73 0.78; Ga 51: -1.83 -3.50 -0.58", "about_this_form": ["In r²SCAN this form's highest filled level lies over the conduction edge or within 0.3 eV of it, so in a larger cell the band may take its electrons.", "Its H is bonded as at charge +1, and metals nearby trap the two further electrons. Except in Ga-rich films with no In, such forms nearly always lie over their site's form at +1 in HSE06, even with the Fermi level at the conduction edge."], "nuclei": [{"nucleus": "²H of atom 179", "is": "an H on metal", "neighbours_(and_how_many_O_each_metal_has)": "Ga at 1.62 Å (3 O), Ga at 1.89 Å (4 O); nearest O at 2.50 and 2.69 Å", "C_Q_MHz": {"r²SCAN": 0.082, "LAK": 0.085, "HSE06": 0.085}, "η": {"r²SCAN": 0.11, "LAK": 0.11, "HSE06": 0.11}}, {"nucleus": "¹⁷O of atom 147", "is": "the most changed O within 4 Å", "neighbours_(and_how_many_O_each_metal_has)": "Ga at 1.90 Å (5 O), In at 2.20 Å (5 O), In at 2.23 Å (6 O), In at 2.34 Å (5 O)", "from_the_defect_Å": 3.64, "in_the_perfect_film": "Ga at 1.89 Å (5 O), In at 2.08 Å (5 O), In at 2.21 Å (6 O)", "moved_from_there_Å": 0.55, "in_the_perfect_film_in_r²SCAN": {"C_Q_MHz": 2.88, "η": 0.82}, "C_Q_MHz": {"r²SCAN": 1.55, "LAK": 1.58, "HSE06": 1.67}, "η": {"r²SCAN": 0.96, "LAK": 0.81, "HSE06": 0.92}}, {"nucleus": "⁷¹Ga of atom 50", "is": "the nearest metal to an H on metal", "neighbours": "O at 1.80, 1.86 and 1.89 Å; H at 1.62 Å; nearest metal Ga at 2.83 Å", "from_the_defect_Å": 1.62, "in_the_perfect_film": "O at 1.80, 1.85, 1.88 and 1.93 Å; nearest metal Ga at 2.87 Å", "moved_from_there_Å": 0.22, "in_the_perfect_film_in_r²SCAN": {"C_Q_MHz": -21.9, "η": 0.99}, "C_Q_MHz": {"r²SCAN": -20.3, "LAK": -20.5, "HSE06": -21.4}, "η": {"r²SCAN": 0.71, "LAK": 0.71, "HSE06": 0.67}}, {"nucleus": "¹¹⁵In of atom 10", "is": "a metal with a share of the trapped electrons", "neighbours": "O at 2.18, 2.22, 2.34, 2.35 and 2.51 Å; nearest metal Ga at 3.11 Å", "from_the_defect_Å": 2.2, "in_the_perfect_film": "O at 2.17, 2.18, 2.21, 2.21, 2.22 and 2.30 Å; nearest metal Ga at 3.07 Å", "moved_from_there_Å": 0.25, "s_electrons_gained_in_r²SCAN": 0.15, "in_the_perfect_film_in_r²SCAN": {"C_Q_MHz": 190, "η": 0.35}, "C_Q_MHz": {"r²SCAN": -184, "LAK": -198, "HSE06": -206}, "η": {"r²SCAN": 0.23, "LAK": 0.21, "HSE06": 0.23}}, {"nucleus": "¹¹⁵In of atom 12", "is": "a metal with a share of the trapped electrons", "neighbours": "O at 2.16, 2.20, 2.24, 2.25 and 2.30 Å; nearest metal Ga at 2.95 Å", "from_the_defect_Å": 3.12, "in_the_perfect_film": "O at 2.08, 2.08, 2.15, 2.22 and 2.23 Å; nearest metal Ga at 2.95 Å", "moved_from_there_Å": 0.21, "s_electrons_gained_in_r²SCAN": 0.06, "in_the_perfect_film_in_r²SCAN": {"C_Q_MHz": -225, "η": 0.57}, "C_Q_MHz": {"r²SCAN": -163, "LAK": -155, "HSE06": -172}, "η": {"r²SCAN": 0.47, "LAK": 0.41, "HSE06": 0.43}}], "other_atoms_within_4_Å": {"columns": "the atom (and its neighbours), its distance from the defect in Å, C_Q in MHz in the perfect film in r²SCAN, the same here in r²SCAN, LAK and HSE06, and η here in r²SCAN", "rows": ["Ga 61 (4 O and 1 H, was 5 O) 1.89 14.0 -19.1 -19.2 -20.1 0.82", "O 136 (InGa3) 2.50 3.39 3.42 3.37 3.54 0.81", "O 85 (Ga3) 2.69 5.43 5.94 5.65 6.07 0.27", "O 93 (In2Ga2) 2.71 -0.69 -1.72 -1.66 -1.69 0.79", "O 100 (Ga3) 2.73 4.33 4.33 3.94 4.60 0.43", "O 144 (In2Ga) 2.85 4.73 4.91 4.51 5.15 0.24", "O 120 (In2Ga) 2.93 5.72 5.78 -5.43 6.05 0.98", "O 134 (In3Ga) 2.94 3.07 2.14 1.96 2.29 0.56", "Ga 37 (5 O) 2.94 15.1 -11.3 -11.5 -11.8 0.77", "O 156 (In2Ga2) 3.01 3.45 3.22 3.05 3.34 0.09", "O 141 (Ga3) 3.23 5.46 5.47 5.24 5.67 0.55", "Ga 55 (5 O) 3.23 21.1 -18.0 -18.0 -18.5 0.94", "In 24 (5 O) 3.45 -223 -255 -253 -270 0.36", "O 99 (In2Ga) 3.56 -2.65 -2.60 -2.50 -2.76 0.52", "O 168 (In3Ga) 3.57 3.00 2.69 2.43 2.77 0.32", "Ga 56 (5 O) 3.71 19.3 17.4 17.4 17.9 0.12", "In 26 (6 O) 3.73 -172 -160 -157 -169 0.46", "O 164 (InGa2) 3.79 4.44 4.74 4.41 4.91 0.78", "O 131 (In3Ga) 3.93 -2.53 -2.59 -2.39 -2.74 0.21", "O 172 (In2Ga) 3.95 5.12 5.04 4.72 5.24 0.51", "Ga 51 (4 O) 4.00 26.9 28.8 28.7 29.7 0.89"]}, "run_times": ["r²SCAN ground state, with core levels and field gradients, in VASP, 2 runs (180 atoms): 407 to 576 s each on 16 vCPUs (AMD EPYC, Intel Xeon).", "LAK ground state, with core levels and field gradients, in VASP (180 atoms): 935 s on 16 vCPUs (AMD EPYC).", "HSE06 ground state, with core levels and field gradients, in VASP (180 atoms): 3,838 s on 16 vCPUs (Intel Xeon)."]}